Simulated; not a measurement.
{"formula": "NiHg4", "space_group": "Im-3m", "property": "Seebeck coefficient against doping and temperature", "of": {"carriers": "holes"}, "method": {"name": "Boltzmann equation at a constant relaxation time, on r²SCAN's bands with spin–orbit coupling", "program": "The DFT code and BoltzTraP2 26.3.1", "known_error": "In our tests on six undoped semimetals at 300 K, it had the wrong sign in four, and missed the measured coefficients by 9 to 177 μV/K. In later tests with the DFT code on ScAs and WSi₂, whose bands overlap by over 1 eV, it had the right signs, and missed their small coefficients by up to 7 μV/K. Our only test on a doped crystal whose bands overlap by over 0.1 eV in r²SCAN was Cu₃SbSe₄, which is really a semiconductor, and there it missed measured coefficients by up to 340 μV/K."}, "notes": ["Each mass is that of one parabolic band with as many holes and the same conductivity or Seebeck coefficient. Those are of the holes alone, and count the undoped crystal's own among them.", "While one sign of carrier conducts, the coefficient depends on how the relaxation time changes with energy, and not on its length. The second set of values has scattering in proportion to the density of states, which in doped crystals missed measurements by more, nearly always falling short, and sometimes had the wrong sign. Among undoped semimetals it had the measured sign in CoSi, NbP, NbAs, TaAs and ScAs, but on r²SCAN's bands not in Fe₂VAl.", "Doping only moves the Fermi level in the static crystal's bands, which is crude at 10²¹ per cm³. Phonon drag and polarons are left out, and whether the crystal can be so doped or so heated isn't calculated."], "caution": "Some of these results are doubtful; see the notes after them.", "values": {"net_doping_per_cm3": [1e+18, 1e+19, 1e+20, 1e+21], "seebeck_coefficient_microvolt_per_K": {"300 K": [2, 2, 2, 0], "600 K": [4, 4, 4, 2], "900 K": [5, 5, 5, 4]}, "seebeck_coefficient_with_scattering_by_density_of_states_microvolt_per_K": {"300 K": [-11, -11, -11, -14], "600 K": [-24, -24, -24, -26], "900 K": [-36, -36, -36, -37]}, "conductivity_over_relaxation_time_1e18_per_ohm_m_s": {"300 K": [260, 260, 260, 260], "600 K": [250, 250, 260, 260], "900 K": [250, 250, 250, 260]}, "undoped_seebeck_coefficient_microvolt_per_K": {"300 K": 2, "600 K": 4, "900 K": 5}, "undoped_seebeck_coefficient_with_scattering_by_density_of_states_microvolt_per_K": {"300 K": -11, "600 K": -24, "900 K": -36}, "undoped_conductivity_over_relaxation_time_1e18_per_ohm_m_s": {"300 K": 260, "600 K": 250, "900 K": 250}, "undoped_carriers_of_each_sign_per_cm3": {"300 K": 1.3e+21, "600 K": 1.3e+21, "900 K": 1.4e+21}, "fermi_level_below_the_valence_band_top_eV": {"300 K": [0.49, 0.49, 0.5, 0.58], "600 K": [0.49, 0.49, 0.49, 0.57], "900 K": [0.47, 0.48, 0.48, 0.56]}, "conductivity_mass_in_electron_masses": {"300 K": [0.22, 0.22, 0.22, 0.29], "600 K": [0.23, 0.23, 0.24, 0.3], "900 K": [0.25, 0.25, 0.26, 0.32]}, "seebeck_mass_in_electron_masses": {"300 K": [0.63, 0.63, 0.62, 0.55], "600 K": [0.68, 0.68, 0.67, 0.62], "900 K": [0.74, 0.74, 0.74, 0.72]}, "highest_power_factor_over_relaxation_time_1e10_W_per_m_K2_s": {"300 K": 0.081, "600 K": 0.42, "900 K": 0.64}, "doping_at_that_power_factor_per_cm3": {"300 K": 1e+17, "600 K": 1e+17, "900 K": 1e+17}, "seebeck_coefficient_at_that_power_factor_microvolt_per_K": {"300 K": 2, "600 K": 4, "900 K": 5}, "overlap_of_these_bands_eV": 0.95}, "structure": {"cell": {"a": 6.075}, "sites": [["Ni", "2a", 0, 0, 0], ["Hg", "8c", 0.25, 0.25, 0.25]], "relaxed_in": "r²SCAN", "starting_structure": "a calculated one from the Materials Project"}, "ground_state": {"method": "r²SCAN", "program": "dft", "energy_above_hull_meV_per_atom": 0, "magnetic_order": "none"}, "notes_on_the_results": {"notes": ["The undoped crystal's own electrons and holes change the coefficient by 10 μV/K or more up to 10²¹ per cm³ at 300 K, up to 10²¹ at 600 K and up to 10²¹ at 900 K, and the second set's often at heavier doping and lower temperature too. Those values hang on the overlap, and on giving electrons and holes the same relaxation time.", "The bands have an overlap of 0.95 eV, against an overlap of 0.82 eV without spin–orbit coupling. A narrow gap or an overlap can change much with the method, and these results with it.", "Within 0.3 eV of their top, the valence bands have maxima at Γ (one valley) and at N (6 valleys, 0.17 eV lower). Valleys with a barrier of under 15 meV between them count as one.", "BoltzTraP2 interpolated the bands from 605 k-points that symmetry leaves distinct, and misses further points in and around the overlap by about 5 meV.", "If the real crystal has a gap, even HSE06 may leave it too narrow or closed, since the structure was relaxed without one, which can move the bonds that set it.", "The undoped values hang on the overlap, and the coefficient above all on the assumption that electrons and holes have the same relaxation time. At 300, 600 and 900 K the two sets disagree even in its sign, so the bands alone don't settle it.", "The highest power factor is sought among the dopings of 10¹⁷ to 10²¹ per cm³ that give the coefficient the carriers' own sign, and leave the Fermi level within 0.5 eV of the overlap. At 300, 600 and 900 K it is still rising at one of those limits. At 300, 600 and 900 K its coefficient is under 100 μV/K in size, so the carriers' own conduction of heat would leave a poor thermoelectric."]}, "run_times": {"this_property": ["r²SCAN+SOC single point with band energies (5 atoms, 8×8×8 k-mesh, bands at 20 k-points): 23 s on 4 vCPUs (Intel Xeon).", "r²SCAN+SOC single point with band energies, 3 runs (5 atoms, 8×8×8 k-mesh): from 15 s (bands at 115 k-points) to 32 s (bands at 252 k-points) on 16 vCPUs (Intel Xeon), summing to 71 s.", "BoltzTraP2, band interpolation and Boltzmann transport (5 atoms, 11 bands, 605 irreducible k-points): 19 s on 4 vCPUs (AMD EPYC).", "BoltzTraP2, band interpolation and search for valleys (5 atoms, 11 bands, 605 irreducible k-points): 15 s on 4 vCPUs (AMD EPYC).", "Together these used 23 vCPU-minutes."]}}